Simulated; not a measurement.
{"film": "amorphous Ga–Zn oxide (Ga:Zn = 1:1)", "defect": "an oxygen vacancy", "method": "Plane-wave PAW DFT in VASP 6.6.1, with the potentials In_d, Ga_d_GW, Zn, O and H, at 450 eV, in a periodic amorphous cell of about 72 metal atoms, made self-consistent at the one k-point (¼, ¼, ¼). Each run begins with a rough one in PBEsol, which in a charged cell gives a BRMIX warning, as it starts from neutral atoms. Every run is a single point at a structure that r²SCAN relaxed in our DFT code, in a cell that a learned potential had quenched. A defect's structure is a minimum from a search about one site. It needn't be the lowest there, nor its charge the stable one. The cell has one defect for about 100 O, and a uniform background cancels any charge. Its O are matched to the perfect film's by the least movement, which also names any vacant site, and a distance from the defect is from the nearest of that site and its H. The O K edge is the absorption of X-rays by one O's 1s electron, in the dipole approximation, as the mean of three polarisations. The cell is made self-consistent, without spin, with a whole 1s electron or half of one taken from that O and from the cell, in the meta-GGA r²SCAN or LAK. With that density held, the empty levels are found at four special k-points. A line's energy is its level, plus the cost in total energy of the whole hole in the same functional, plus one constant for each method, which puts crystalline ZnO's highest peak at 537.6 eV, the median of seven published spectra, which span 1.1 eV. Lines are Gaussians, 1 eV wide at half height, and there are no vibrations or excitations of a second electron. Everything is for 528 to 548 eV. The edge is where the cross-section first reaches 0.25 Mb, the mean energy is weighted by it, and a peak is a maximum that stands out by 3% of the highest. An initial-state shift is the depth of r²SCAN's 1s level with no hole, less the mean in the perfect cell. For that, the levels of the half of the atoms that lie furthest from the defect are aligned with the perfect cell's. The O is the hydroxyl's, or at a vacancy the one within 4 Å whose level the vacancy changes most, up or down. It's compared with the O at the same site of the perfect film. A film's spectrum would be the mean over all its O. The initial-state shifts aren't corrected for the charged defect's periodic images or background. In, Ga and Zn count as bonded to O within 2.65, 2.35 and 2.5 Å, and to H within 2.45, 2.2 and 2.25, and H to O within 1.3.", "film's_making": "The film is modelled by 8 cubic, periodic and stoichiometric cells of 162 atoms, with no surface and no hydrogen of their own. A learned potential cooled each from a melt, at 10 K/ps from 1,900 to 700 K, at no pressure. r²SCAN relaxed the cells to zero pressure, though a cube keeps a shear stress of about 1 GPa, and aged them: it put a vacancy (neutral, and +2) or a proton at each O, or a hydride beside each metal atom, relaxed, undid that and relaxed again, and kept any form that was over 0.04 eV lower with no O–O or metal–metal bond. A wider search can still find lower ones. A sputtered or ALD film isn't made so, and its structure may differ.", "known_errors": "At three sites in r²SCAN with a whole hole, a 3×3×3 mesh in place of the four k-points changed the cross-section by 1% on average, and moved the edge and peaks by at most 0.1 eV, though a faint peak can come or go. No larger cell was tried, and no second code has repeated a spectrum.", "lab_check": "Six measured peaks of crystalline β-Ga₂O₃, In₂O₃ and Mg(OH)₂ were compared with our nearest ones. On the scale that we had fixed beforehand, from the highest peaks of ZnO and MgO, r²SCAN's with a whole hole were 1.0 eV off on average, or 30% of the peaks' spacing, which misses our bar of 15%. That matched different peaks of MgO, so after seeing the spectra we set the scale here on ZnO alone. On it the miss is 0.5 eV (15%) with a whole hole in either functional, which is no fresh test. Half a hole does as well on the oxides, but gives no separate first peak in the hydroxide. The heights weren't checked, and we found no measured spectrum of a film like these or of a defect.", "series": "O K edges: oxygen vacancies in amorphous Ga–Zn oxide (Ga:Zn = 1:1)", "cell": {"name": "cell 3, site 128", "atoms_with_no_defect": "Ga36 Zn36 O90", "side_Å": 12.71, "film's_density_g/cm³": 5.17}, "charge": "+2", "metals_about_the_vacant_site_in_the_perfect_film": "Ga2Zn", "atoms_within_4_Å_of_the_defect_or_described_below,_by_their_numbers_in_this_cell,_xyz_in_Å": "the vacant site: 0.00 0.00 0.00; O 124: 1.12 -0.07 1.21; Zn 52: 0.12 -1.71 0.63; Ga 4: 0.38 1.63 1.08; O 112: 0.18 -1.97 -1.29; O 101: -1.94 0.37 -1.39; Ga 33: -0.69 -0.70 -2.22; O 131: 1.25 2.12 -0.55; O 103: -1.57 -2.05 1.34; Ga 3: 2.80 -0.69 0.74; O 128: -1.21 2.66 0.81; O 118: -0.78 0.91 2.91; Zn 66: -2.14 2.21 -0.84; Ga 26: 0.89 2.00 -2.34; O 152: 0.40 0.45 -3.22; O 94: 2.16 -2.48 0.45; O 98: 3.25 -0.08 -0.93; Zn 54: -1.71 -0.85 2.81; O 75: 1.26 3.16 1.77; Ga 27: 1.71 -3.16 -1.41; O 135: -0.75 2.96 -2.43", "O": "atom 124", "is": "the most changed O within 4 Å", "neighbours_(and_how_many_O_each_metal_has)": "Ga at 1.85 Å (4 O), Ga at 1.86 Å (5 O), Zn at 2.00 Å (4 O)", "from_the_defect_Å": 1.65, "in_the_perfect_film": "Ga at 1.81 Å (4 O), Ga at 1.92 Å (5 O), Zn at 1.94 Å (4 O)", "moved_from_there_Å": 1.18, "initial-state_shift_in_r²SCAN_eV": 0.35, "of_which_the_change_from_the_perfect_film_eV": 0.64, "absorption_in_the_perfect_film": {"cross-section_in_Mb_at_every_0.5_eV_from_528_eV": {"r²SCAN, whole hole": "0.00 0.00 0.00 0.00 0.00 0.00 0.02 0.06 0.16 0.31 0.50 0.67 0.80 1.05 1.17 0.92 0.77 0.85 0.82 0.62 0.56 0.70 0.81 0.79 0.72 0.67 0.65 0.60 0.53 0.47 0.40 0.38 0.37 0.35 0.33 0.31 0.31 0.32 0.31 0.31 0.33", "r²SCAN, half a hole": "0.00 0.00 0.00 0.00 0.00 0.01 0.03 0.07 0.15 0.28 0.41 0.49 0.64 0.99 1.15 1.00 0.93 0.97 0.87 0.69 0.72 0.85 0.95 0.94 0.89 0.89 0.86 0.80 0.74 0.64 0.54 0.50 0.47 0.43 0.40 0.39 0.38 0.37 0.35 0.37 0.40", "LAK, whole hole": "0.00 0.00 0.00 0.00 0.00 0.00 0.02 0.08 0.17 0.32 0.50 0.65 0.80 1.08 1.17 0.87 0.74 0.83 0.78 0.58 0.54 0.69 0.79 0.74 0.67 0.64 0.63 0.58 0.51 0.45 0.40 0.37 0.36 0.34 0.32 0.32 0.32 0.31 0.30 0.30 0.32"}, "peaks_in_eV_(and_Mb)": {"r²SCAN, whole hole": "534.9 (1.18), 536.7 (0.86), 539.1 (0.82)", "r²SCAN, half a hole": "534.9 (1.16), 536.5 (0.97), 539.2 (0.96)", "LAK, whole hole": "534.8 (1.19), 536.6 (0.84), 539.0 (0.79)"}, "edge_eV": {"r²SCAN, whole hole": 532.32, "r²SCAN, half a hole": 532.4, "LAK, whole hole": 532.27}, "mean_energy_eV": {"r²SCAN, whole hole": 538.76, "r²SCAN, half a hole": 539.21, "LAK, whole hole": 538.73}}, "absorption_with_the_defect": {"cross-section_in_Mb_at_every_0.5_eV_from_528_eV": {"r²SCAN, whole hole": "0.00 0.00 0.00 0.00 0.00 0.00 0.01 0.03 0.09 0.27 0.71 1.19 1.31 1.13 0.90 0.78 0.74 0.75 0.76 0.67 0.52 0.47 0.50 0.54 0.53 0.50 0.48 0.49 0.50 0.51 0.50 0.50 0.49 0.46 0.45 0.47 0.47 0.41 0.35 0.34 0.36", "r²SCAN, half a hole": "0.00 0.00 0.00 0.00 0.00 0.00 0.02 0.05 0.11 0.24 0.47 0.81 1.13 1.23 1.11 0.95 0.92 0.98 1.02 0.84 0.61 0.57 0.63 0.68 0.66 0.61 0.61 0.62 0.61 0.59 0.58 0.59 0.58 0.57 0.58 0.59 0.52 0.43 0.41 0.43 0.42", "LAK, whole hole": "0.00 0.00 0.00 0.00 0.00 0.00 0.01 0.04 0.11 0.35 0.87 1.27 1.22 0.99 0.85 0.78 0.73 0.73 0.72 0.62 0.50 0.46 0.46 0.48 0.51 0.50 0.47 0.48 0.48 0.49 0.49 0.49 0.48 0.46 0.44 0.47 0.46 0.39 0.33 0.33 0.35"}, "peaks_in_eV_(and_Mb)": {"r²SCAN, whole hole": "533.9 (1.32), 539.6 (0.54)", "r²SCAN, half a hole": "534.4 (1.23), 536.9 (1.02), 539.6 (0.68)", "LAK, whole hole": "533.6 (1.30), 540.1 (0.51)"}, "edge_eV": {"r²SCAN, whole hole": 532.46, "r²SCAN, half a hole": 532.53, "LAK, whole hole": 532.35}, "mean_energy_eV": {"r²SCAN, whole hole": 538.83, "r²SCAN, half a hole": 539.2, "LAK, whole hole": 538.75}}, "change_from_the_perfect_film_eV": {"edge": {"r²SCAN, whole hole": 0.14, "r²SCAN, half a hole": 0.12, "LAK, whole hole": 0.07}, "mean energy": {"r²SCAN, whole hole": 0.08, "r²SCAN, half a hole": 0.0, "LAK, whole hole": 0.02}}, "run_times": ["r²SCAN ground state, with core levels and field gradients, in VASP, 2 runs (161 to 162 atoms): 385 to 709 s each on 16 vCPUs (Intel Xeon).", "r²SCAN single point with a core hole, and its absorption at that density, in VASP, 2 runs (161 to 162 atoms): 1,969 to 2,049 s each on 16 vCPUs (Intel Xeon).", "r²SCAN single point with half a core hole, and its absorption at that density, in VASP, 2 runs (161 to 162 atoms): 1,566 to 1,934 s each on 16 vCPUs (Intel Xeon).", "LAK single point with a core hole, and its absorption at that density, in VASP, 2 runs (161 to 162 atoms): 1,478 to 1,885 s each on 16 vCPUs (Intel Xeon).", "LAK ground state, with core levels and field gradients, in VASP, 2 runs (161 to 162 atoms): 562 to 584 s each on 16 vCPUs (Intel Xeon)."]}